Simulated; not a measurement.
{"formula": "AgRhF6", "space_group": "P-1", "property": "magnetic ground state among collinear orders", "method": {"name": "r²SCAN", "program": "dft", "known_error": "On insulators without a U in our tests, it told rightly whether a magnet has a net moment or is an antiferromagnet in 124 of 135, missed measured ordered moments by 0.4 μB on average, and gave an order to 9 of 22 that really have none."}, "notes": ["The moments are spins alone, and a site's is that within a sphere whose radius is about 0.4 of its atom's shortest bond. That holds only a third to three quarters of a 4d or 5d ion's spin.", "A label such as F3 counts that element's sites, in the structure's order."], "caution": "Some of these results are doubtful; see the notes after them.", "values": {"magnetic_order": "ferromagnetic", "kind_of_order_is_decided_in_this_method": true, "net_moment_μB_per_formula_unit": 2.0, "magnetisation_T": 0.22, "site_moments_μB": {"Ag": 0.46, "Rh": 0.69, "F3": 0.09, "F1": 0.1, "F2": 0.12}, "list_of_orders": [{"order": "parallel spins", "energy_meV_per_magnetic_atom": 0}, {"order": "spins opposed in 1/3 of the Ag–Rh pairs at 3.78 Å, 2/3 of the Ag–Ag pairs at 5.04 Å and 2/3 of the Rh–Rh pairs at 5.04 Å (0.2 μB on Ag)", "energy_meV_per_magnetic_atom": 34}, {"order": "spins opposed in half of the Ag–Rh pairs at 3.78 Å, 2/3 of the Ag–Ag pairs at 5.04 Å and 2/3 of the Rh–Rh pairs at 5.04 Å (0.3 μB on Ag)", "energy_meV_per_magnetic_atom": 43}]}, "structure": {"cell": {"a": 4.983, "b": 5.032, "c": 5.539, "alpha": 113.14, "beta": 91.72, "gamma": 118.39}, "sites": [["Ag", "1a", 0, 0, 0], ["Rh", "1f", 0.5, 0, 0.5], ["F", "2i", 0.1266, 0.5792, 0.277], ["F", "2i", 0.2653, 0.1488, 0.7192], ["F", "2i", 0.4351, 0.1753, 0.2638]], "relaxed_in": "r²SCAN", "starting_structure": "a calculated one from the Materials Cloud three-dimensional crystals database, as copied in the data set Massive Atomic Diversity"}, "ground_state": {"method": "r²SCAN", "program": "dft", "energy_above_hull_meV_per_atom": 0}, "notes_on_the_results": {"notes": ["By their coarse meshes of k-points, the list's energies can be several meV off.", "The crystal's relaxation began in space group R-3 with 8 atoms in the primitive cell, and didn't keep that symmetry.", "This is the lowest state found from 13 collinear starts. The list's distances and energies, per Ag or Rh atom, are from rougher runs with fewer k-points, on the structure to which parallel spins first relaxed. With the two compared states relaxed and with the full k-points, the best other state lies 7.5 meV per Ag or Rh atom higher. The list leaves out further states, from +44 up.", "Parallel spins gain 15.8 meV per Ag or Rh atom on leaving the crystal's symmetry, under which the electrons share a degenerate level's orbitals equally. That comes from filling some of those orbitals rather than others, together with the distortion, and mostly from the filling if the atoms hardly move.", "Without a U, the gap in r²SCAN of a compound with moments on an open d shell can be several times too narrow.", "The ground state leaves out spin–orbit coupling, which is strong on Rh, and can change or remove the moments, and with them the order and any gap."]}}